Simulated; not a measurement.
{"formula": "K(NH3)2Br", "space_group": "C2/c", "property": "one free layer's structure and bands, and the energy to peel it off the crystal", "method": {"name": "r²SCAN+rVV10, with HSE06 for the gap that is marked so", "program": "dft", "known_error": "In our tests its exfoliation energies lay within the wide scatter of measurements for three crystals and 35% under the one measurement for a fourth, the gaps of 11 monolayers were on average a fifth narrower than tunnelling spectra give on a substrate (which itself narrows them), and the ionisation energies of three dichalcogenides were within 0.15 eV of the usual values on a substrate, so that with the narrow gaps their affinities came out 0.4 to 0.6 eV too large, while wide-gap BN's ionisation energy was 1.5 eV too small. Those tests were all without HSE06."}, "notes": ["Energies are for each Å² that the layer has in the crystal.", "The layers touch through hydrogen atoms and may be held by hydrogen bonds, which hold none of the crystals in our tests.", "Here k is in the reciprocal vectors of the layer's cell.", "The layer's values leave out spin–orbit coupling.", "The shortest contact between the crystal's layers is H–H.", "The layer was relaxed with about 14 Å of vacuum between its images, keeping its symmetry, and wasn't tested for distortions or unstable vibrations. Its cell is converged to about 0.3% by its stress, with any steps made between relaxations in fixed cells.", "The space group and the ground state are the bulk crystal's, as are the sizes of the errors in the later notes, though their warnings about the method hold for the layer too.", "The remaining notes are on the crystal's structure and ground state.", "The gap in r²SCAN+rVV10 is typically 20 to 30% too narrow, by our tests."], "caution": "Some of these results are doubtful; see the notes after them.", "structure": {"free_layer": {"layer_group_in_its_standard_setting": "cmme", "cell": {"a": 6.104, "b": 6.571, "gamma": 122.57}, "columns": ["element", "x", "y", "height_Å"], "atoms": [["K", 0.0, 0.25, 0.0], ["K", 0.0, 0.75, 0.0], ["N", 0.1741, 0.0871, -2.202], ["N", 0.8259, 0.4129, -2.202], ["N", 0.1741, 0.587, 2.202], ["N", 0.8259, 0.913, 2.202], ["H", 0.012, 0.006, -2.783], ["H", 0.9879, 0.494, -2.783], ["H", 0.2807, 0.0157, -2.454], ["H", 0.2807, 0.265, -2.454], ["H", 0.7193, 0.235, -2.454], ["H", 0.7193, 0.4843, -2.454], ["H", 0.2807, 0.5157, 2.454], ["H", 0.2807, 0.765, 2.454], ["H", 0.7193, 0.735, 2.454], ["H", 0.7193, 0.9843, 2.454], ["H", 0.012, 0.506, 2.783], ["H", 0.9879, 0.994, 2.783], ["Br", 0.5, 0.75, -1.665], ["Br", 0.5, 0.25, 1.665]], "relaxed_in": "r²SCAN+rVV10"}, "bulk_crystal": {"cell": {"a": 6.251, "b": 13.63, "c": 6.646, "beta": 118}, "sites": [["K", "4e", 0, 0.0236, 0.25], ["N", "8f", 0.1893, 0.1508, 0.6425], ["H", "8f", 0.0944, 0.2141, 0.6217], ["H", "8f", 0.1925, 0.3364, 0.4197], ["H", "8f", 0.207, 0.3567, 0.1853], ["Br", "4e", 0, 0.6048, 0.25]], "relaxed_in": "r²SCAN+rVV10", "starting_structure": "a calculated one from the Alexandria database"}}, "values": {"exfoliation_energy_meV_per_Å2": 12.8, "exfoliation_energy_meV_per_atom": 23, "exfoliation_energy_without_relaxing_the_layer_meV_per_Å2": 17.6, "layer_band_gap_eV": 4.88, "layer_gap_is_direct": null, "layer_least_direct_gap_eV": 4.95, "layer_least_direct_gap_at": "Γ", "layer_band_gap_hse06_eV": 5.37, "layer_ionisation_energy_eV": 6.06, "layer_electron_affinity_eV": 1.18, "layer_magnetic_order": "none", "layer_thickness_between_outermost_nuclei_Å": 5.57, "layer_strain_when_freed_percent": {"least": -8.3, "greatest": 0.5}, "layer_spacing_in_the_crystal_Å": 6.81, "shortest_contact_between_layers_Å": 2.39}, "ground_state": {"method": "r²SCAN+rVV10", "program": "dft", "energy_above_hull_meV_per_atom": 18, "magnetic_order": "none"}, "notes_on_the_results": {"notes": ["The layer changes its shape when it's freed, with atoms moving by up to 0.7 Å.", "In the search for a better stacking of the layers, at least one stacking formed or broke a bond as its atoms relaxed, and is counted as it was before that.", "The layer's gap comes out indirect, with its valence top at a point near k = (0.42, 0.17) and its conduction bottom at Γ, but by under 0.1 eV, too little for the method to settle.", "In HSE06, by the DFT code, at the same positions and without spin–orbit coupling, the layer's gap is 5.37 eV, direct or nearly so. The crystal's gap in HSE06 is 5.36 eV.", "The lowest empty level lies so near the vacuum's that it may be a diffuse state, which spreads out from the layer's faces. Its depth, and so the gap and the affinity, can depend much on the functional."]}, "run_times": {"this_property": ["r²SCAN+rVV10 single point, 4 runs (20 atoms): from 17 s (4×4×4 k-mesh) to 25 s (16 k-points, cell with vacuum) on 4 vCPUs (Intel Xeon), summing to 81 s.", "r²SCAN+rVV10 single point, 4 runs (20 atoms, 4×4×4 k-mesh): 5 to 13 s each on 16 vCPUs (Intel Xeon), summing to 36 s.", "r²SCAN+rVV10 relaxation in a fixed cell, 11 runs (20 atoms): from 8 s (16 k-points, cell with vacuum, 4 steps) to 36 s (4×4×4 k-mesh, 12 steps) on 16 vCPUs, summing to 2.7 min.", "r²SCAN+rVV10 single point with band energies, 2 runs (20 atoms, 16 k-points, cell with vacuum): 8 s (bands at 18 k-points) and 14 s (bands at 34 k-points) on 16 vCPUs (Intel Xeon).", "HSE06 single point with band energies, 2 runs (20 atoms, bands at 2 k-points): 15 s (9 k-points, cell with vacuum) and 26 s (3×3×3 k-mesh) on 16 vCPUs (Intel Xeon).", "Together these used 75 vCPU-minutes."]}}